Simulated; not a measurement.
{"formula": "Ca2TaMoO6", "space_group": "P2_1/m", "property": "orbital make-up of the electronic states", "method": {"name": "r²SCAN+U (U = 2.7 eV on Mo), with Löwdin's projections of the states", "program": "our DFT code", "known_error": "In our tests on eleven compounds of Cr to Ni, VASP's U, which acts on other orbitals than our DFT code's, gave the d states 1 to 9 points more of the valence edge, in one made the lowest empty state another band's, and moved the d states' centre up by up to 0.4 eV and the anion's p down by up to 0.6 in the five where those were compared, while another choice of orbitals often changes a share by 10 to 60% of itself."}, "notes": ["Our DFT code projects the states on free atoms' orbitals, made orthogonal by Löwdin's method, and our own script averages over energy, so counts and shares are approximate.", "A shell's centre is the mean energy of the middle 80% of its filled states, over all its element's atoms, and its marks are the means around their 10% and 90% points. Its count includes its share of the bonds, so a formally empty shell has one too.", "What a shell has below the lowest energy that is counted, as in the 2s bands of N, O and F, is left out, so its count can be short.", "Energies are from the valence-band top, and states are counted down to −12 eV. A shell may have gaps between its marks, so its centre is a mean and needn't be a level. Weight in a distant band can pull a mark far out, and the centre too.", "The U lowers the filled states of the shell that it acts on and raises the empty ones, so these figures depend on its size.", "The shares of the highest filled and the lowest empty state are means over any states that are degenerate with them. Those within 0.3 eV can differ, since a flatter band nearby can outweigh that state.", "The rest of the states lies in shells that aren't named, such as most elements' outer s, or in no orbital, as between the atoms. Most metals' empty p shells aren't projected on, so their neighbours' counts and shares take in part of that weight.", "The empty d shell of Ca is projected on for the shares, and not for the counts.", "The d shell of Ca is wide enough to take in part of the neighbours' states, so its weight in the filled states can be too high.", "These states are calculated without spin–orbit coupling, which would split Ta 5d.", "The remaining notes are on the crystal's structure and ground state.", "The gap in r²SCAN+U may be too narrow, but a U on Mo or W can also open a gap in a crystal that is really a metal.", "r²SCAN+U can choose the wrong magnetic order, or give one to a crystal that really has none."], "values": {"filled_shells": {"Ta 5d": {"electrons_per_atom": 2.4, "centre_eV": -5.6, "lower_mark_eV": -6.6, "upper_mark_eV": -3.3}, "Mo 4d": {"electrons_per_atom": 4.1, "centre_eV": -2.88, "lower_mark_eV": -6.0, "upper_mark_eV": -0.1}, "O 2p": {"electrons_per_atom": 5.1, "centre_eV": -4.03, "lower_mark_eV": -6.1, "upper_mark_eV": -2.4}}, "shares_within_0.3_eV_of_the_valence_band_top_percent": {"Mo 4d": 57, "O 2p": 35, "Ta 5d": 2, "Ca 3d": 2, "the rest": 3}, "shares_within_0.3_eV_of_the_conduction_band_bottom_percent": {"Ta 5d": 67, "O 2p": 19, "Mo 4d": 8, "Ca 3d": 4, "the rest": 3}, "shares_of_the_highest_filled_state_percent": {"Mo 4d": 56, "O 2p": 38, "Ca 3d": 2, "Ta 5d": 1, "the rest": 3}, "shares_of_the_lowest_empty_state_percent": {"Ta 5d": 66, "Mo 4d": 15, "O 2p": 13, "Ca 3d": 3, "the rest": 3}}, "structure": {"cell": {"a": 5.491, "b": 7.855, "c": 5.685, "beta": 90.17}, "sites": [["Ca", "2e", 0.0096, 0.25, 0.5454], ["Ca", "2e", 0.489, 0.25, 0.062], ["Ta", "2a", 0, 0, 0], ["Mo", "2d", 0.5, 0, 0.5], ["O", "2e", 0.6088, 0.25, 0.4551], ["O", "2e", 0.9064, 0.25, 0.9672], ["O", "4f", 0.1874, 0.0508, 0.287], ["O", "4f", 0.2911, 0.0492, 0.8103]], "relaxed_in": "r²SCAN+U (U = 2.7 eV on Mo)", "starting_structure": "a calculated one from the Materials Project"}, "ground_state": {"method": "r²SCAN+U", "program": "our DFT code", "energy_above_hull_meV_per_atom": 0, "magnetic_order": "antiferromagnetic"}, "run_times": {"this_property": ["Our DFT code, r²SCAN+U single point with density of states, 2 runs (40 atoms, 60 k-points, 350-point k-mesh for the density of states, spin-polarised): 2.9 to 5.6 min each on 16 vCPUs (AMD EPYC).", "Of these, the runs added for the analysis of the shells (methods run: r²SCAN+U) used 46 vCPU-minutes.", "Of these, the runs added for the analysis of the band edges (methods run: r²SCAN+U) used 90 vCPU-minutes.", "A calculation may also rest on runs that weren't added for it."]}}